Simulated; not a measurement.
{"formula": "Sr6N2Te3", "space_group": "R-3c", "property": "spin–orbit splittings at the band edges", "method": {"name": "r²SCAN with spin–orbit coupling", "program": "dft", "known_error": "In our tests on 11 semiconductors with no atom heavier than tellurium, r²SCAN's split-off energies were typically 5% under the measured ones (in Carrier and Wei, arXiv:cond-mat/0403409), while its gaps are usually too narrow, and its spin splittings have had only one test against measurement (Sakano et al., arXiv:1205.3005)."}, "notes": ["The bands, and so the gap, were made self-consistent with spin–orbit coupling, with no atom moved.", "The crystal has an inversion, which with time reversal keeps every level twofold, so no band's spins are split.", "The remaining notes are on the crystal's structure and ground state.", "The gap in r²SCAN+rVV10 is typically 20 to 30% too narrow, by our tests."], "caution": "Some of these results are doubtful; see the notes after them.", "values": {"r²SCAN_gap_without_the_coupling_eV": 2.13, "r²SCAN_gap_with_the_coupling_eV": 2.1, "valence_top_at": "Γ", "conduction_bottom_at": "Γ", "valence_spin_splitting_meV": 0, "valence_spin_splitting_coefficient_α_eV_Å": 0, "conduction_spin_splitting_meV": 0, "conduction_spin_splitting_coefficient_α_eV_Å": 0}, "structure": {"cell": {"a": 12.637, "c": 13.842}, "sites": [["Sr", "36f", 0.0253, 0.1638, 0.3807], ["N", "6a", 0, 0, 0.25], ["N", "6b", 0, 0, 0], ["Te", "18e", 0.3799, 0, 0.25]], "relaxed_in": "r²SCAN+rVV10", "starting_structure": "a guess, made by putting other elements into another crystal's structure, and relaxing or resizing it with learned potentials"}, "ground_state": {"method": "r²SCAN+rVV10", "program": "dft", "energy_above_hull_meV_per_atom": 0, "magnetic_order": "none"}, "notes_on_the_results": {"notes": ["Without the coupling, the valence edge at Γ has three levels within 359 meV. With it, the second pair of levels there lies 283 meV lower than the first, and the third 476 meV lower. The closest fit to one threefold level has a split-off energy of 236 meV. That doesn't count as a value, since levels so far apart may be unrelated, and fit by chance.", "Without the coupling, the conduction edge isn't a threefold level that lies clear of the other bands, so it gets no split-off energy."]}, "run_times": {"this_property": ["r²SCAN single point, 2 runs (22 atoms): 14 s (3×3×3 k-mesh) and 22 s (80 k-points) on 4 vCPUs (AMD EPYC).", "r²SCAN single point with band energies (22 atoms, 3×3×3 k-mesh, bands at 27 k-points): 17 s on 16 vCPUs (AMD EPYC).", "r²SCAN single point with band energies (22 atoms, 3×3×3 k-mesh, bands at 3 k-points): 14 s on 4 vCPUs (AMD EPYC).", "r²SCAN+SOC single point with band energies (22 atoms, 3×3×3 k-mesh, with a search for the band edges over many further k-points): 28 s on 16 vCPUs (AMD EPYC).", "Together these used 15 vCPU-minutes."]}}